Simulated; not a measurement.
{"formula": "SrZn2O3", "space_group": "Immm", "property": "relaxed structure and formation energy", "method": {"name": "r²SCAN", "program": "dft", "known_error": "On oxides and halides in our tests, it missed measured formation enthalpies by 0.07 eV per atom and volumes by 1% on average. Its competing phases and elements may have used one too. Put on one zero, their energies agreed within 0.13 meV per atom in nine of ten, but about one magnetic run in fifty ended in another state."}, "notes": ["A learned potential took the relaxation's first steps, and DFT finished it. No distortion of lower symmetry was looked for, except any that an order of spins or orbitals brings, so the crystal may be unstable against one.", "The hull is built from a list of measured and predicted phases of these elements, in the same method. Most of those were relaxed by a learned potential and then loosely by DFT, which in a few left the potential's cell as it was.", "A label such as O1 counts that element's sites, in the structure's order.", "The formation energy is relative to fcc Sr (ferromagnetic in r²SCAN, unlike the real metal; the moments lower that metal by about 8 meV per Sr atom), hcp Zn and O₂ molecules.", "Our list of phases has no other structure of this formula, so none was compared.", "The gap of an oxide of Zn, Cd, In or tetravalent Sn in r²SCAN is often half the real one."], "structure": {"cell": {"a": 3.322, "b": 4.261, "c": 10.433}, "sites": [["Sr", "2a", 0, 0, 0], ["Zn", "4i", 0, 0, 0.3119], ["O", "2c", 0.5, 0.5, 0], ["O", "4j", 0.5, 0, 0.1986]], "relaxed_in": "r²SCAN", "before_relaxation": {"source": "a calculated one from the Open Quantum Materials Database", "space_group": "Pmmn", "origin_choice": 2, "cell": {"a": 4.165, "b": 10.611, "c": 3.337}, "sites": [["Sr", "2a", 0.25, 0.25, 0.2376], ["Zn", "4e", 0.25, 0.5626, 0.255], ["O", "2b", 0.25, 0.75, 0.2955], ["O", "4e", 0.25, 0.0536, 0.7546]]}}, "values": {"formation_energy_eV_per_atom": -2.061, "energy_above_hull_meV_per_atom": 33, "cohesive_energy_eV_per_atom": 4.27, "band_gap_eV": 1.87, "gap_is_direct": false, "least_direct_gap_eV": 2.53, "density_g_per_cm3": 5.99, "volume_Å3_per_atom": 12.3, "magnetic_order": "none", "dimensions_of_bonding": 3, "is_polar": false, "nearest_neighbours_Å": {"Zn–O": 1.96, "Sr–O": 2.66}, "neighbours": {"Sr": "8 O (4 at 2.66 and 4 at 2.70 Å) [SrO₈ cube]", "Zn": "5 O (1 at 1.96, 2 at 2.04 and 2 at 2.13 Å) [ZnO₅ trigonal bipyramid]", "O1": "2 Zn at 1.96 Å (180° apart) and 4 Sr at 2.70 Å", "O2": "4 Zn (2 at 2.04 and 2 at 2.13 Å) and 2 Sr at 2.66 Å"}, "shortest_distances_of_other_pairs_Å": {"Zn–Zn": 2.99, "Sr–Zn": 3.25, "Sr–Sr": 3.32}, "lowest_mixture_of_other_formulas": [{"formula": "SrZnO2", "space_group": "Pnma", "share_of_atoms": 0.667, "formation_energy_eV_per_atom": -2.323, "structure_is_from": "the Materials Project"}, {"formula": "ZnO", "space_group": "P6_3mc", "share_of_atoms": 0.333, "formation_energy_eV_per_atom": -1.636, "structure_is_from": "the Materials Project"}], "energy_above_that_mixture_meV_per_atom": 33}, "notes_on_the_results": {"notes": ["The crystal's relaxation began in space group Pmmn with 12 atoms in the primitive cell, and ended within 0.03 Å of the higher symmetry of space group Immm.", "Through its 8 O, Sr shares faces with 2 Sr, edges with 2 Sr and 10 Zn, and corners with 4 Sr and 4 Zn. Through its 5 O, Zn shares edges with 5 Sr and 4 Zn, and corners with 2 Sr and 5 Zn (Zn–O–Zn 109 to 180°).", "The relaxed crystal is itself among the listed phases, one from OQMD.", "No moments survive from a start with parallel spins.", "The band gap is indirect, from the zone-boundary point k = (0.5, 0.5, 0) to Γ. The least direct gap lies at Γ. Here k is in the reciprocal axes of the conventional cell."]}, "run_times": {"relaxation_and_ground_state": ["The learned potential PET-MAD, first guess at the structure, which DFT may not use (12 atoms): 12 s on 4 vCPUs (AMD EPYC).", "r²SCAN single point, 3 runs: from 7 s (6 atoms, 144 k-points, spin-polarised) to 10 s (12 atoms, 72 k-points, spin-polarised) on 4 vCPUs (AMD EPYC), summing to 24 s.", "r²SCAN relaxation, 3 runs: from 6 s (6 atoms, 144 k-points, 2 steps) to 12 s (12 atoms, 72 k-points, 6 steps) on 4 vCPUs (AMD EPYC), summing to 27 s.", "r²SCAN relaxation (12 atoms, 252 k-points, 2 steps): 8 s on 16 vCPUs (AMD EPYC).", "r²SCAN single point with band energies, 2 runs (6 atoms, 144 k-points): 6 s (bands at 20 k-points) and 8 s (bands at 165 k-points) on 4 vCPUs (AMD EPYC).", "Together these used 7.3 vCPU-minutes."]}}